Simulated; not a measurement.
{"formula": "GeS", "space_group": "Cmcm", "property": "refractive index and optical absorption", "method": {"name": "r²SCAN+rVV10 by independent particles, moved to HSE06's gap, without excitons, local fields, phonons or spin–orbit coupling", "program": "dft", "known_error": "In our tests on 54 crystals with direct gaps over 1.2 eV, it missed the refractive index measured below the gap by 3% on average, while Abbe numbers were about a quarter too high, and absorption near the edge was often only half the measured."}, "notes": ["Local fields would lower the index and the absorption most for light polarised perpendicular to its layers. In our tests on four layered semiconductors, that index less the one within the layers was 0.2 to 0.6 too high, so a large birefringence may be half the real one, and a small one many times too small or of the wrong sign.", "Coordinates of k are in the reciprocal axes of the conventional cell."], "caution": "Some of these results are doubtful; see the notes after them.", "structure": {"cell": {"a": 3.854, "b": 10.839, "c": 3.841}, "sites": [["Ge", "4c", 0, 0.1351, 0.25], ["S", "4c", 0, 0.3523, 0.25]], "relaxed_in": "r²SCAN+rVV10", "starting_structure": "a calculated one from the Alexandria database"}, "values": {"refractive_index_at_long_wavelengths": 4.25, "electronic_permittivity": 18.1, "refractive_index_at_589_nm": 6.44, "refractive_index_at_589_nm_by_polarisation": {"along a": 7.73, "along b": 3.94, "along c": 7.05}, "birefringence_at_long_wavelengths": 1.426, "birefringence_at_589_nm": 3.786, "abbe_number": null, "onset_of_direct_absorption_at_1_per_μm_eV": 1.52, "onset_above_band_gap_eV": 0.7, "onset_of_direct_absorption_at_10_per_μm_eV": 1.86, "direct_absorption_at_589_nm_per_μm": 29, "efficiency_of_an_ideal_solar_cell_0.5_μm_thick_by_direct_absorption_percent": 13.8}, "measured": ["Measured on GeS (Pnma): electronic permittivity 14.8 (along c).", "Measured on GeS (Pnma): refractive index 3.48 (at 589 nm).", "Measured on GeS (Pnma): refractive index 3.267 (at 589 nm).", "Measured on GeS (Pnma): refractive index 3.5 (single crystal, 298 K, zero-frequency limit, electronic part only)."], "ground_state": {"method": "r²SCAN+rVV10", "program": "dft", "energy_above_hull_meV_per_atom": 88, "magnetic_order": "none"}, "notes_on_the_results": {"notes": ["Every transition is moved up by 0.29 eV, which makes the least direct gap 1.46 eV, as in HSE06. The band gap in HSE06 is 0.83 eV, and without phonons nothing is absorbed between the two.", "The transition across r²SCAN+rVV10's least direct gap, at a point near k = (0, 0.97, 0.34), is allowed: its Kane energy 2|p|²/m is 3.46 eV, as a mean over polarisations (0.00 along a, 0.10 along b and 10 along c).", "Some polarisation reaches 1 per μm at 1.47 eV, and at 1.73 eV all of them do, a spread of 0.26 eV. By axis, it is first reached at 1.66 eV along a, 1.73 eV along b and 1.47 eV along c.", "Up to 8 eV, the mean ε₂, smoothed by 0.1 eV, has a peak of 42 at 2.6 eV.", "Light of 589 nm lies above the direct gap, so the index there is the real part of a complex one, which we haven't tested and which can change fast with the wavelength. The mean index rises by 0.3394 from 656 to 486 nm, for an Abbe number of 16.1, which doesn't count, since the crystal absorbs at or near those wavelengths.", "Sunlight (AM1.5G) offers 53.0 mA/cm² above the band gap of 0.83 eV, of which a film 500 nm thick on a mirror, with no reflection at its front, absorbs 28.5 by direct transitions. With only the radiative loss of a perfect absorber with that gap, a film's efficiency would be 13.8%. With so indirect a gap a real film also absorbs with a phonon's help, as silicon does, and could be far more efficient.", "The onsets share the error of HSE06's gap. In our tests on 27 semiconductors to which it gave under 1 eV, HSE06 missed the measured gap by 0.2 eV on average.", "The remaining notes are on the crystal's structure and ground state.", "Another structure of this formula, a measured one (COD 2107064) in space group Pnma, lies 68 meV per atom below the crystal.", "At its size, the gap in r²SCAN+rVV10 is typically 20 to 40% too narrow, by our tests, and can be under half the real one."]}, "run_times": {"this_property": ["HSE06 single point with band energies (4 atoms, 192 k-points, bands at 9 k-points): 17 s on 16 vCPUs (AMD EPYC).", "r²SCAN+rVV10 single point with independent-particle optics (4 atoms, 400 k-points, 100-point k-mesh for the optics, 37 bands, k·p interpolation between the k-points): 20 s on 4 vCPUs (AMD EPYC).", "r²SCAN+rVV10 single point with independent-particle optics (4 atoms, 400 k-points, 1 k-point for the optics, 7 empty bands): 10 s on 4 vCPUs (AMD EPYC).", "Together these used 6.5 vCPU-minutes."]}}